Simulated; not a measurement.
{"formula": "Zr2AuO", "space_group": "Cmcm", "property": "optical response and colour of a metal", "method": {"name": "r²SCAN", "program": "dft", "known_error": "In our tests on 21 metals, its reflectance near 633 nm missed the measured one by 4 percentage points in the median, but by 19 to 28 in copper, TiN and AuAl₂, and in an earlier test by 38 in VN."}, "notes": ["The spectrum is that of independent particles, without local fields or spin–orbit coupling. The free electrons' damping isn't calculated, but taken as 0.1 eV. The transitions between bands are smeared by 0.1 eV, and their lifetimes, which would smooth peaks and dips, are left out.", "A reflectance is a flat surface's at normal incidence, and the colour is that of its mirror reflection in daylight. They and ε are means over polarisations. The film is free-standing and has that mean ε, and the sunlight is AM1.5G. The sphere is far smaller than the wavelength, and a value for a range is a mean over photon energy.", "r²SCAN puts the filled d bands of Au too high, so any transitions from them begin too low, in a true metal by some tenths of an eV.", "The lowest plasmon is taken as the first energy at which ε₁ rises through zero with an ε₂ under 2, or under 5 if that zero is sharp. The strongest peak of energy loss can lie far higher. Over 8 eV ε₁ often grazes zero, so the plasmon can be many eV wide, and another zero could have counted. Its energy hasn't been tested against measurement."], "values": {"unscreened_plasma_energy_of_free_electrons_eV": 3.54, "least_unscreened_plasma_energy_over_polarisations_eV": 2.65, "polarisation_of_plasmon_and_onset": "along c", "lowest_plasmon_eV": 14.6, "interband_onset_eV": null, "reflectance_percent": {"450 nm": 48, "550 nm": 56, "633 nm": 57, "650 nm": 58}, "permittivity_at_633_nm": {"ε1": -3.0, "ε2": 22}, "interband_ε2": {"0.5 eV": 41, "0.75 eV": 36, "1 eV": 34, "1.25 eV": 34, "1.5 eV": 37, "2 eV": 21, "3 eV": 12, "5 eV": 7.0}, "plasmonic_quality_−ε1/ε2_at_633_nm": 0.14, "colour_CIELAB": {"L*": 79, "a*": -1, "b*": 7, "C*": 7}, "sunlight_absorbed_by_an_opaque_piece_percent": 42, "daylight_through_a_10_nm_film_percent": 25, "width_of_hyperbolic_range_eV": 0.0, "absorption_of_a_small_sphere_in_water_um2_per_um3": {"400 to 700 nm": 17, "700 to 1350 nm": 4.3}, "mean_interband_ε2_from_800_to_2500_nm": 36}, "structure": {"cell": {"a": 3.3, "b": 17.307, "c": 4.477}, "sites": [["Zr", "4c", 0, 0.1023, 0.25], ["Zr", "4c", 0, 0.2907, 0.25], ["Au", "4c", 0, 0.4533, 0.25], ["O", "4c", 0, 0.6964, 0.25]], "relaxed_in": "r²SCAN", "starting_structure": "a calculated one from the Open Quantum Materials Database"}, "ground_state": {"method": "r²SCAN", "program": "dft", "energy_above_hull_meV_per_atom": 115, "magnetic_order": "none"}, "notes_on_the_results": {"notes": ["The free electrons' plasma energy is 3.54 eV (3.7 along a, 2.6 along b and 4.1 along c). The plasmon is given for light polarised along c, where the crystal conducts best. That polarisation's ε₁ first rises through zero at 1.23 eV, but with an ε₂ of 24 that is too damped to count as a plasmon. The lowest zero that is sharp, or has little loss, is the plasmon at 14.60 eV. By axis, the lowest plasmons are: none under 8 eV (a zero at 0.65 eV is too damped) along a, 5.47 eV (a zero at 0.44 eV is too damped) along b and none under 8 eV (a zero at 1.23 eV is too damped) along c.", "Up to 8 eV, the mean ε₂ of the transitions between bands has a local peak of 39 at 1.4 eV. For light polarised along c, the ε₂ of the transitions between bands is already over 1 at 0.3 eV, the lowest energy that is looked at, so no onset is given. A clear window, in which it stays under 1 just above the plasmon, is looked for only where the plasmon lies under 5 eV.", "At 633 nm, depending on the polarisation, it reflects 55% along a, 61% along b and 57% along c, a contrast of 7 points by the unrounded values.", "The absorption of a small sphere of it in water has no strong, clear peak between 0.5 and 5 eV, but rises to 73 μm² per μm³ by 5 eV. The sphere's plasmon needs ε₁ near −3.5 and a small ε₂.", "From 5.48 eV to 6.77 eV, ε₁ is negative for one polarisation and positive for another, and that is the widest of several such stretches. But to count as hyperbolic it has to be larger in size than ε₂ in both, and no such range is 0.05 eV wide. Within that stretch it comes nearest at 6.12 eV, where ε is −1.1 + 5.3i along a, 1.5 + 6.3i along b and −0.44 + 5.5i along c."]}, "run_times": {"this_property": ["r²SCAN single point with independent-particle optics (8 atoms, 450 k-points, 225-point k-mesh for the optics, 109 bands, k·p interpolation between the k-points): 1.9 min on 4 vCPUs (Intel Xeon)."]}}